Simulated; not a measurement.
{"formula": "Cs2K2HgAs2", "space_group": "R-3m", "property": "effective masses", "method": {"name": "r²SCAN+rVV10 without spin–orbit coupling or phonons, as the bare bands' conductivity masses, averaged over each edge's carriers at 300 K", "program": "The DFT code and BoltzTraP2 26.3.1", "known_error": "In our tests against HSE06 with spin–orbit coupling, r²SCAN's mean masses were 8% off for the electrons of 12 semiconductors and 13% off for the holes of nine, which were mostly too light."}, "notes": ["A carrier's mass is the harmonic mean over directions.", "The distance to the next band is the least at one k-point, among the states within 0.1 eV of the edge.", "Coordinates of k are in the reciprocal axes of the conventional cell.", "The remaining notes are on the crystal's structure and ground state.", "Without spin–orbit coupling, a narrow gap in r²SCAN+rVV10 of a compound of Sb, Te, Hg or Tl can be too wide as well as too narrow."], "values": {"electron_mass_mₑ": 0.32, "electron_masses_by_direction_mₑ": {"in the ab plane": 0.31, "along c": 0.36}, "electron_density_of_states_mass_mₑ": 0.32, "effective_density_of_conduction_states_at_300_K_per_cm3": 4.5e+18, "conduction_bottom_at": "Γ", "distance_to_the_next_conduction_band_eV": 1.42, "hole_mass_mₑ": 1.5, "hole_masses_by_direction_mₑ": {"in the ab plane": 2.0, "along c": 1.0}, "hole_density_of_states_mass_mₑ": 3.4, "effective_density_of_valence_states_at_300_K_per_cm3": 1.6e+20, "valence_top_at": "zone-boundary point k = (0.5, 0, 0.5)", "distance_to_the_next_valence_band_eV": 0.31}, "structure": {"cell": {"a": 5.83, "c": 29.965}, "sites": [["Cs", "6c", 0, 0, 0.2045], ["K", "6c", 0, 0, 0.3821], ["Hg", "3a", 0, 0, 0], ["As", "6c", 0, 0, 0.0827]], "relaxed_in": "r²SCAN+rVV10", "starting_structure": "a calculated one from the Open Quantum Materials Database"}, "ground_state": {"method": "r²SCAN+rVV10", "program": "dft", "energy_above_hull_meV_per_atom": 12, "magnetic_order": "none"}, "run_times": {"this_property": ["r²SCAN+rVV10 single point with band energies, 2 runs (7 atoms, 108 k-points): 26 s (bands at 28 k-points) and 27 s (bands at 22 k-points) on 4 vCPUs (Intel Xeon).", "r²SCAN+rVV10 single point with band energies, 4 runs (7 atoms, 108 k-points): from 11 s (bands at 163 k-points) to 17 s (bands at 320 k-points) on 16 vCPUs (Intel Xeon), summing to 54 s.", "BoltzTraP2, band interpolation and Boltzmann transport (7 atoms, 3 bands, 350 irreducible k-points): 12 s on 4 vCPUs (AMD EPYC).", "Together these used 19 vCPU-minutes."]}}